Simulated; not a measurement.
{"formula": "CrMnPtZn", "space_group": "F-43m", "property": "magnetocrystalline anisotropy and orbital moments", "method": {"name": "r²SCAN with spin–orbit coupling, by second variation with a local stand-in for r²SCAN's exchange–correlation kernel in the spins' response", "program": "dft", "known_error": "We haven't tested its orbital moments against measurements."}, "notes": ["Orbital moments are means over a site's atoms, within atomic spheres, in second variation, and positive where parallel to the atom's spin.", "The finest k-mesh has 729 points, with 44 empty bands and a smearing of 0.1 eV.", "The remaining notes are on the crystal's structure and ground state.", "r²SCAN puts the magnetic metals Cr, Fe and Co too low in energy beside many of their compounds, so one that has been made can seem unstable, most of all where that element is among its competing phases.", "r²SCAN can give a metal moments that are too large, or that the real one lacks, and can choose the wrong order."], "values": {"anisotropy_constant_MJ_per_m3": null, "spin_magnetisation_T": 0.17, "orbital_moments_μB": {"spins along a": {"Cr": -0.008, "Mn": 0.017, "Pt": 0.026}}}, "structure": {"cell": {"a": 6.106}, "sites": [["Cr", "4a", 0, 0, 0], ["Mn", "4c", 0.25, 0.25, 0.25], ["Pt", "4b", 0.5, 0.5, 0.5], ["Zn", "4d", 0.75, 0.75, 0.75]], "relaxed_in": "r²SCAN", "starting_structure": "a calculated one from the Alexandria database"}, "ground_state": {"method": "r²SCAN", "program": "dft", "energy_above_hull_meV_per_atom": 34, "magnetic_order": "ferrimagnetic"}, "notes_on_the_results": {"notes": ["In the calculated order, spins are opposed in all of the Cr–Mn pairs at 2.64 Å. The real crystal's pattern can be another.", "Spin–orbit coupling is added to the collinear state by second variation. In r²SCAN the spin moments within atomic spheres are Cr −3.21, Mn 3.89, Pt 0.23 μB.", "The crystal and its order are cubic, so to second order in the coupling no direction is favoured. The fourth-order constant that is left isn't calculated. In a metal it is usually some hundredths of a MJ/m³, but can be much more where an atom has a large orbital moment."]}, "run_times": {"this_property": ["r²SCAN single point with force-theorem magnetic anisotropy (4 atoms, 9×9×9 k-mesh, spin-polarised): 29 s on 4 vCPUs (AMD EPYC)."]}}